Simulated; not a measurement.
{"formula": "InHf3N2", "space_group": "P6_3/mmc", "property": "orbital make-up of the electronic states", "method": {"name": "r²SCAN, with Löwdin's projections of the states", "program": "our DFT code", "known_error": "In our tests on 61 crystals, our DFT code and VASP agreed within 0.05 eV on a centre and 1 point on a share nine times in ten, but another choice of orbitals often changes a share by 10 to 60% of itself, and typically moves a centre by 0.1 eV, or by 0.3 for an early metal's d and 0.7 for a metal's p."}, "notes": ["Our DFT code projects the states on free atoms' orbitals, made orthogonal by Löwdin's method, and our own script averages over energy, so counts and shares are approximate.", "A shell's centre is the mean energy of the middle 80% of its filled states, over all its element's atoms, and its marks are the means around their 10% and 90% points. Its count includes its share of the bonds, so a formally empty shell has one too.", "What a shell has below the lowest energy that is counted, as in the 2s bands of N, O and F, is left out, so its count can be short.", "Energies are from the Fermi level, and states are counted down to −12 eV, or −17 for In 5s. A shell may have gaps between its marks, so its centre is a mean and needn't be a level. Weight in a distant band can pull a mark far out, and the centre too.", "Densities of states are of both spins, and are converged to about 5%, except beside narrow peaks and in dips. Those at the Fermi level are averaged over about 0.1 eV, so beside a steep edge they take in its tail.", "The rest of the states lies in shells that aren't named, such as most elements' outer s, or in no orbital, as between the atoms. Most metals' empty p shells aren't projected on, so their neighbours' counts and shares take in part of that weight.", "These states are calculated without spin–orbit coupling, which would split Hf 5d and In 5p."], "values": {"filled_shells": {"In 5s": {"electrons_per_atom": 1.1, "centre_eV": -5.74, "lower_mark_eV": -8.8, "upper_mark_eV": -2.3}, "In 5p": {"electrons_per_atom": 2.2, "centre_eV": -3.0, "lower_mark_eV": -7.1, "upper_mark_eV": -1.0}, "Hf 5d": {"electrons_per_atom": 2.6, "centre_eV": -3.21, "lower_mark_eV": -6.8, "upper_mark_eV": -0.3}, "N 2p": {"electrons_per_atom": 4.1, "centre_eV": -5.6, "lower_mark_eV": -7.2, "upper_mark_eV": -3.9}}, "states_at_the_fermi_level_per_eV_per_atom": 0.39, "mean_states_per_eV_per_atom_in_ranges_from_the_fermi_level": {"−1.5 to 0 eV": 0.42, "−0.3 to 0 eV": 0.63, "0 to 0.3 eV": 0.26, "0 to 1.5 eV": 0.29}, "shares_at_the_fermi_level_percent": {"Hf 5d": 83, "N 2p": 7, "In 5p": 4, "In 5s": 1, "the rest": 5}, "states_at_the_fermi_level_per_eV_per_atom_of_its_element": {"In 5s": 0.018, "In 5p": 0.099, "Hf 5d": 0.65, "N 2p": 0.084}}, "structure": {"cell": {"a": 3.201, "c": 20.257}, "sites": [["In", "2b", 0, 0, 0.25], ["Hf", "2a", 0, 0, 0], ["Hf", "4f", "1/3", "2/3", 0.1287], ["N", "4f", "1/3", "2/3", 0.5632]], "relaxed_in": "r²SCAN", "starting_structure": "a calculated one from the Open Quantum Materials Database"}, "ground_state": {"method": "r²SCAN", "program": "our DFT code", "energy_above_hull_meV_per_atom": 27, "magnetic_order": "none"}, "notes_on_the_results": {"notes": ["Within 1.5 eV of the Fermi level the density of states, per eV and atom and averaged over about 0.1 eV, is highest (0.73) at −0.25 eV. It stays above half of that from −0.42 to +0.03 eV. Within 1.5 eV of the Fermi level it is lowest (0.17) at +0.45 eV."]}, "run_times": {"this_property": ["Our DFT code, r²SCAN single point with density of states (12 atoms, 507 k-points, 2,304-point k-mesh for the density of states): 25 s on 16 vCPUs (AMD EPYC)."]}}